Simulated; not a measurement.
{"formula": "CaYbH2Cl2", "space_group": "P4mm", "property": "band gap", "method": {"name": "HSE06, without phonons or spin–orbit coupling, but for the values that name the coupling", "program": "dft", "known_error": "In our tests on two compounds of divalent ytterbium, HSE06's gap without spin–orbit coupling was 0.3 and 0.85 eV narrower than the measured one."}, "notes": ["HSE06's band edges were sought on its k-mesh, at points where the ground state's bands lie at or near their edges, and where its own levels pointed to a narrower gap. So a place that symmetry doesn't fix is usually taken from those bands, and is only rough.", "The change that spin–orbit coupling makes to the gap is from HSE06 made self-consistent with it.", "HSE06 puts ytterbium's filled 4f levels too high, so a gap that starts from them is too narrow, and far too narrow with the coupling.", "Coordinates of k are in the reciprocal axes of the conventional cell.", "The remaining notes are on the crystal's structure and ground state.", "r²SCAN binds trivalent Yb too weakly, by about 0.6 eV for each Yb atom beyond its usual error, and divalent YbCl₂ by 0.4, in our tests against measurement.", "r²SCAN puts ytterbium's filled 4f states too high, so the real gap may be much wider than r²SCAN's.", "The ground state's two gaps alone don't show whether spin–orbit coupling has inverted the bands."], "structure": {"cell": {"a": 3.781, "c": 6.89}, "sites": [["Ca", "1a", 0, 0, 0], ["Yb", "1b", 0.5, 0.5, 0.3836], ["H", "2c", 0.5, 0, 0.1946], ["Cl", "1a", 0, 0, 0.5381], ["Cl", "1b", 0.5, 0.5, 0.8422]], "relaxed_in": "r²SCAN", "starting_structure": "a calculated one from the Open Quantum Materials Database"}, "values": {"band_gap_eV": 2.63, "gap_type": "indirect, but nearly direct", "valence_top_at": "near k = (0.17, 0.17, 0.5)", "conduction_bottom_at": "Z", "least_direct_gap_eV": 2.65, "least_direct_gap_at": "Z", "band_gap_with_spin_orbit_eV": 2.01, "least_direct_gap_with_spin_orbit_eV": 2.04}, "ground_state": {"method": "r²SCAN", "program": "dft", "energy_above_hull_meV_per_atom": 4, "band_gap_eV": 0.55, "band_gap_with_spin_orbit_eV": 0.16, "magnetic_order": "none"}, "run_times": {"this_property": ["HSE06 single point with band energies (6 atoms, 144 k-points, bands at 3 k-points): 59 s on 16 vCPUs (Intel Xeon).", "HSE06+SOC single point with band energies (6 atoms, 144 k-points, bands at 2 k-points): 2.6 min on 16 vCPUs (Intel Xeon).", "Together these used 58 vCPU-minutes."]}}